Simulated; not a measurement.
{"material": "amorphous Sn₇₂Ga₂₈ oxide", "family": "amorphous oxide semiconductors", "design": {"base": "Sn", "second": "Ga", "second_percent": 28, "third": null, "third_percent": 0, "fourth": null, "fourth_percent": 0}, "nominal_atomic_percent": {"Ga": 9.79, "O": 65.03, "Sn": 25.17}, "method": "One cell of this glass, which learned potentials quenched from the melt and DFT then relaxed. One cell's values scatter about the glass's. Springs kept the hot anions from pairing. So fast a quench leaves more disorder than a real glass has, and the composition may really crystallise or unmix. VASP then calculated the cells in r²SCAN+rVV10 at one k-point, without spin. A cell counts as relaxed if no force is over 0.15 eV/Å. A learned potential proposes how the ions follow a strain or a field, and directions in which it slides are pinned. That can leave one cell's modulus a fifth too high. The moduli are Voigt's averages, an upper bound. Neighbours are counted within 1.32 times the cation's usual distance to its three nearest anions, and their means are over the cations. The mean bond length averages each kind of bond's median. The formation energy is from the elements' crystals and molecules, whose runs had their own cutoff and k-meshes, with no correction. The electrons' responses are plain r²SCAN's. ε∞ is from our DFT code, by perturbation theory on a 3×3×3 mesh, with the cells as VASP had relaxed them. The ions' part of κ is VASP's, with Born charges from a finite field at one k-point. The spectrum is VASP's, of independent electrons on a 3×3×3 mesh, with the empty bands raised by HSE06's shift. Tauc's line is fitted where α is 30,000 to 200,000 per cm, and no gap is given where it ends well below the cells' lowest transitions. The index is at 633 nm, from our DFT code's ε∞, with that spectrum's dispersion.", "check_against_measurements": {"summary": "Against measurements on dense films and bulk glasses of oxides and oxynitrides, this method's mean error, and its root-mean-square error in a change, were: density 1% low and 5% (45 cases); Young's modulus 18% low and 21% (29 cases); index 1% high and 3% (34 cases); dielectric constant κ 3% low and 37% (76 cases); Tauc gap 13% low and 23% (31 cases, and 1 with no value). Over amorphous materials of all sorts, they were 1% high and 2% for 50 bond lengths, and 1% high and 13% for 53 coordination numbers. No formation energy or thermal conductivity was compared. Those cases had ε∞ from VASP's finite field at one k-point, so the index and κ with our DFT code's ε∞ haven't been compared with measurements.", "properties": {"density": {"bar": "met", "least_change_taken_as_resolved": "12%"}, "Young's modulus": {"bar": "missed, with an error in a change of 21% (23% among films), against a bar of 11% and 64% for predicting no change", "least_change_taken_as_resolved": "26%"}, "refractive index": {"bar": "missed, with an error in a change of 4.1% among films, against a bar of 3.5% and 19% for predicting no change", "least_change_taken_as_resolved": "7%"}, "dielectric constant κ": {"bar": "missed, with an error in a change of 37% (45% among films), against a bar of 15% and 90% for predicting no change", "least_change_taken_as_resolved": "57%"}, "mean bond length": {"bar": "missed, with an error in a change of 2.7% among films, against a bar of 2% and 22% for predicting no change", "least_change_taken_as_resolved": "4%"}, "mean coordination number": {"bar": "missed, with an error in a change of 13% (15% among films), against a bar of 10% and 69% for predicting no change", "least_change_taken_as_resolved": "17%"}}}, "atoms_in_the_cell": {"Ga": 10, "O": 67, "Sn": 26}, "density_g_per_cm3": 6.189, "youngs_modulus_gpa": 128.333, "mean_coordination": 5.528, "mean_bond_length_angstrom": 2.032, "formation_energy_ev_per_atom": -1.799, "static_dielectric_constant": 12.119, "refractive_index": 2.073, "bulk_modulus_gpa": 112.915, "shear_modulus_gpa": 48.961, "electronic_dielectric_constant": 4.102, "hse06_gap_between_levels_at_gamma_ev": 2.479, "failures": [], "structure_from_the_learned_potential": {"cubic_cell_side_angstrom": 10.948, "positions_angstrom": {"Ga": [[7.992, 4.51, 5.83], [2.883, 10.02, 1.444], [5.118, 6.105, 2.887], [0.567, 8.388, 1.584], [4.752, 1.24, 5.583], [8.507, 9.546, 2.589], [6.906, 7.546, 4.727], [0.236, 0.451, 3.196], [9.352, 1.792, 7.13], [1.638, 3.312, 3.188]], "O": [[4.21, 2.88, 0.425], [3.193, 2.444, 3.339], [5.768, 1.78, 4.134], [4.343, 2.85, 8.617], [8.96, 10.158, 8.183], [5.827, 0.783, 7.058], [9.617, 7.989, 6.825], [6.918, 6.001, 3.316], [9.929, 5.417, 9.596], [2.739, 0.788, 0.662], [7.053, 9.086, 1.407], [1.237, 9.914, 2.7], [3.562, 10.562, 8.793], [0.242, 9.298, 5.181], [5.856, 3.921, 2.104], [8.619, 8.173, 9.888], [4.532, 9.354, 0.734], [9.457, 3.634, 6.818], [3.702, 5.455, 3.83], [10.474, 3.183, 0.026], [9.402, 0.261, 3.111], [1.402, 0.613, 4.667], [8.052, 3.522, 4.185], [9.849, 9.174, 1.246], [1.832, 8.895, 7.236], [2.598, 7.72, 1.97], [6.747, 8.83, 6.312], [3.99, 10.413, 5.743], [6.93, 5.692, 0.559], [3.428, 2.238, 6.222], [4.406, 5.903, 1.117], [0.226, 7.32, 3.124], [2.835, 7.894, 4.816], [8.479, 1.086, 5.744], [1.343, 5.891, 7.849], [0.734, 6.97, 0.331], [9.53, 5.658, 5.381], [6.251, 9.292, 8.964], [1.627, 9.421, 0.233], [5.414, 7.947, 3.662], [7.221, 6.539, 8.542], [4.662, 5.284, 9.339], [0.645, 1.988, 2.242], [8.536, 8.194, 3.969], [1.308, 4.856, 2.225], [3.687, 10.325, 3.13], [0.815, 3.398, 4.881], [6.594, 3.908, 7.124], [8.371, 1.851, 8.688], [0.225, 9.471, 9.081], [1.083, 6.258, 5.34], [8.014, 0.115, 10.852], [5.67, 0.573, 1.592], [2.065, 4.852, 10.437], [3.134, 7.522, 9.478], [8.216, 2.537, 1.768], [6.823, 6.085, 5.908], [7.119, 10.442, 3.675], [6.974, 3.324, 10.141], [0.079, 0.855, 7.105], [3.704, 5.246, 6.913], [5.683, 0.932, 9.801], [10.354, 0.756, 10.659], [9.318, 5.504, 1.359], [1.244, 3.416, 7.484], [4.505, 7.716, 7.199], [1.976, 2.256, 9.568]], "Sn": [[5.09, 9.723, 7.331], [6.189, 10.216, 10.811], [5.589, 5.792, 7.525], [2.621, 7.036, 6.71], [2.05, 6.439, 3.472], [7.889, 8.418, 7.928], [4.798, 2.214, 2.313], [2.353, 9.777, 4.6], [5.539, 9.692, 2.677], [10.189, 7.498, 4.867], [0.139, 4.796, 6.461], [1.543, 1.962, 6.138], [3.761, 1.423, 9.92], [0.085, 5.083, 0.338], [2.777, 4.299, 8.556], [8.336, 6.231, 10.298], [7.84, 4.508, 2.354], [6.371, 2.313, 8.364], [10.713, 9.723, 7.122], [8.633, 2.096, 10.763], [5.438, 4.441, 0.067], [2.178, 9.197, 9.264], [0.977, 1.789, 0.257], [2.798, 6.65, 0.235], [9.59, 9.894, 10.277], [7.838, 1.426, 3.934]]}}, "structure_relaxed_by_dft": {"cubic_cell_side_angstrom": 10.922, "positions_angstrom": {"Ga": [[7.961, 4.496, 5.82], [2.868, 9.994, 1.452], [5.112, 6.077, 2.886], [0.561, 8.363, 1.581], [4.741, 1.255, 5.568], [8.482, 9.519, 2.582], [6.887, 7.533, 4.711], [0.231, 0.448, 3.201], [9.335, 1.775, 7.12], [1.635, 3.309, 3.189]], "O": [[4.2, 2.879, 0.432], [3.189, 2.423, 3.355], [5.768, 1.796, 4.127], [4.344, 2.856, 8.616], [8.926, 10.148, 8.143], [5.831, 0.786, 7.038], [9.61, 7.957, 6.82], [6.925, 6.003, 3.303], [9.918, 5.4, 9.544], [2.739, 0.795, 0.68], [7.029, 9.046, 1.405], [1.232, 9.886, 2.7], [3.56, 10.542, 8.768], [0.225, 9.289, 5.152], [5.849, 3.922, 2.108], [8.601, 8.146, 9.864], [4.51, 9.319, 0.722], [9.426, 3.623, 6.815], [3.687, 5.414, 3.823], [10.448, 3.171, 0.019], [9.37, 0.265, 3.076], [1.396, 0.62, 4.671], [8.048, 3.509, 4.181], [9.819, 9.145, 1.244], [1.831, 8.901, 7.193], [2.59, 7.711, 1.962], [6.735, 8.813, 6.287], [3.978, 10.4, 5.737], [6.916, 5.693, 0.547], [3.422, 2.249, 6.245], [4.396, 5.895, 1.113], [0.214, 7.284, 3.111], [2.824, 7.87, 4.799], [8.507, 1.052, 5.707], [1.332, 5.902, 7.841], [0.735, 6.956, 0.308], [9.493, 5.648, 5.368], [6.237, 9.257, 8.941], [1.609, 9.416, 0.219], [5.378, 7.922, 3.656], [7.214, 6.512, 8.499], [4.655, 5.292, 9.314], [0.641, 1.986, 2.24], [8.521, 8.181, 3.964], [1.311, 4.846, 2.206], [3.682, 10.313, 3.139], [0.792, 3.397, 4.879], [6.573, 3.892, 7.112], [8.358, 1.846, 8.683], [0.212, 9.432, 9.045], [1.076, 6.235, 5.331], [7.992, 0.108, 10.831], [5.655, 0.571, 1.585], [2.073, 4.831, 10.409], [3.121, 7.515, 9.436], [8.192, 2.522, 1.772], [6.783, 6.063, 5.881], [7.086, 10.412, 3.683], [6.961, 3.32, 10.13], [0.097, 0.854, 7.109], [3.688, 5.233, 6.885], [5.673, 0.92, 9.781], [10.338, 0.741, 10.644], [9.307, 5.468, 1.349], [1.231, 3.423, 7.482], [4.493, 7.705, 7.179], [1.963, 2.219, 9.527]], "Sn": [[5.088, 9.705, 7.308], [6.173, 10.172, 10.787], [5.568, 5.781, 7.5], [2.611, 7.026, 6.695], [2.044, 6.417, 3.459], [7.877, 8.397, 7.901], [4.788, 2.212, 2.311], [2.35, 9.758, 4.603], [5.518, 9.665, 2.671], [10.168, 7.479, 4.856], [0.121, 4.8, 6.469], [1.54, 1.975, 6.133], [3.755, 1.417, 9.907], [0.093, 5.069, 0.319], [2.776, 4.289, 8.535], [8.319, 6.201, 10.249], [7.836, 4.498, 2.358], [6.362, 2.303, 8.354], [10.679, 9.711, 7.091], [8.614, 2.085, 10.748], [5.426, 4.44, 0.065], [2.165, 9.193, 9.231], [0.98, 1.78, 0.258], [2.798, 6.644, 0.222], [9.57, 9.863, 10.256], [7.826, 1.419, 3.914]]}}, "run_times": ["r²SCAN response to a field in our DFT code, 4 runs (100 to 103 atoms): 27 to 31 s each on one H100."]}